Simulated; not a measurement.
{"formula": "Sb2AsSe2", "space_group": "C2/m", "property": "Seebeck coefficient against doping and temperature", "of": {"carriers": "electrons"}, "method": {"name": "Boltzmann equation at a constant relaxation time, on HSE06's bands with spin–orbit coupling, as our own script fitted them to its levels and r²SCAN's", "program": "The DFT code and BoltzTraP2 26.3.1", "known_error": "In our tests on five undoped semimetals at 300 K, it had the wrong sign in two, and missed the measured coefficients by 8 to 79 μV/K, while it gave another, Fe₂VAl, a false gap of about 1 eV. In later tests with the DFT code on ScAs and WSi₂, whose bands overlap by over 1 eV, it had the right signs, and missed their small coefficients by up to 7 μV/K. In our tests on 16 doped crystals with gaps under 1 eV in r²SCAN, it missed 66 measured coefficients by 20 μV/K in the median, and nine in ten by under 70. Our checks add no k-points between the lines that a note describes, so a value can occasionally be off by several times what they show, above all where many bands cross near an edge, as in a supercell."}, "notes": ["The undoped values hang on the gap, and the coefficient above all on the assumption that electrons and holes have the same relaxation time. At 300 K they hold only for a perfect crystal, since a real one's defects can outnumber so few carriers.", "Each mass is that of one parabolic band with as many electrons and the same conductivity or Seebeck coefficient. Those are of the electrons alone, and count the undoped crystal's own among them.", "The values without an axis are for grains of all orientations side by side. In so low a symmetry the axes are the conductivity's principal ones, which are found anew at each doping and temperature.", "While one sign of carrier conducts, the coefficient depends on how the relaxation time changes with energy, and not on its length. The second set of values has scattering in proportion to the density of states, which in doped crystals missed measurements by more, nearly always falling short, and sometimes had the wrong sign.", "Doping only moves the Fermi level in the static crystal's bands, which is crude at 10²¹ per cm³. Phonon drag and polarons are left out, and whether the crystal can be so doped or so heated isn't calculated."], "caution": "Some of these results are doubtful; see the notes after them.", "structure": {"cell": {"a": 11.144, "b": 4.035, "c": 12.978, "beta": 114.29}, "sites": [["Sb", "4i", 0.0875, 0, 0.3982], ["Sb", "4i", 0.288, 0, 0.837], ["As", "4i", 0.1145, 0, 0.0117], ["Se", "4i", 0.328, 0, 0.4207], ["Se", "4i", 0.4805, 0, 0.77]], "relaxed_in": "r²SCAN+rVV10", "starting_structure": "a calculated one, made by putting other elements into a structure from the Materials Project or the Crystallography Open Database and relaxing it with the learned potential PET-OMat"}, "values": {"net_doping_per_cm3": [1e+18, 1e+19, 1e+20, 1e+21], "seebeck_coefficient_microvolt_per_K": {"300 K": [-374, -187, -68, null], "600 K": [-235, -279, -132, -49], "900 K": [-122, -236, -183, -71]}, "seebeck_coefficient_with_scattering_by_density_of_states_microvolt_per_K": {"300 K": [-322, -136, -19, null], "600 K": [-164, -205, -60, -16], "900 K": [-68, -154, -100, -27]}, "seebeck_coefficient_by_axis_microvolt_per_K": {"best conducting": {"300 K": [-375, -188, -69, null], "600 K": [-350, -285, -134, -43], "900 K": [-277, -300, -183, -63]}, "second": {"300 K": [-370, -184, -67, null], "600 K": [176, -255, -136, -76], "900 K": [220, 71, -194, -108]}, "third": {"300 K": [-368, -183, -51, null], "600 K": [59, -218, -108, -87], "900 K": [195, -6, -166, -117]}}, "conductivity_over_relaxation_time_1e18_per_ohm_m_s": {"300 K": [0.14, 1.4, 11, null], "600 K": [0.28, 1.2, 10, 73], "900 K": [1.1, 1.6, 9.6, 72]}, "conductivity_over_relaxation_time_by_axis_1e18_per_ohm_m_s": {"best conducting": {"300 K": [0.38, 3.7, 29, null], "600 K": [0.65, 3.2, 27, 190], "900 K": [2.3, 3.8, 26, 180]}, "second": {"300 K": [0.028, 0.27, 2.0, null], "600 K": [0.12, 0.23, 1.9, 20], "900 K": [0.59, 0.47, 1.9, 20]}, "third": {"300 K": [0.027, 0.26, 1.8, null], "600 K": [0.087, 0.23, 1.6, 15], "900 K": [0.48, 0.44, 1.5, 15]}}, "undoped_seebeck_coefficient_microvolt_per_K": {"300 K": -191, "600 K": -122, "900 K": -101}, "undoped_seebeck_coefficient_with_scattering_by_density_of_states_microvolt_per_K": {"300 K": -142, "600 K": -65, "900 K": -53}, "undoped_seebeck_coefficient_by_axis_microvolt_per_K": {"best conducting": {"300 K": -442, "600 K": -303, "900 K": -268}, "second": {"300 K": 393, "600 K": 269, "900 K": 231}, "third": {"300 K": 210, "600 K": 199, "900 K": 214}}, "undoped_conductivity_over_relaxation_time_1e18_per_ohm_m_s": {"300 K": 0.0058, "600 K": 0.24, "900 K": 1.1}, "undoped_conductivity_over_relaxation_time_by_axis_1e18_per_ohm_m_s": {"best conducting": {"300 K": 0.012, "600 K": 0.48, "900 K": 2.2}, "second": {"300 K": 0.0037, "600 K": 0.15, "900 K": 0.62}, "third": {"300 K": 0.002, "600 K": 0.095, "900 K": 0.5}}, "undoped_carriers_of_each_sign_per_cm3": {"300 K": 2.6e+16, "600 K": 1.2e+18, "900 K": 6.4e+18}, "fermi_level_above_the_conduction_band_bottom_eV": {"300 K": [-0.05, 0.02, 0.16, null], "600 K": [-0.13, -0.03, 0.14, 0.5], "900 K": [-0.14, -0.09, 0.1, 0.49]}, "conductivity_mass_in_electron_masses": {"300 K": [0.2, 0.2, 0.26, null], "600 K": [0.23, 0.23, 0.27, 0.38], "900 K": [0.27, 0.27, 0.29, 0.39]}, "seebeck_mass_in_electron_masses": {"300 K": [0.4, 0.4, 0.5, null], "600 K": [0.45, 0.46, 0.55, 0.82], "900 K": [0.53, 0.54, 0.6, 0.81]}, "highest_power_factor_over_relaxation_time_1e10_W_per_m_K2_s": {"300 K": 6.1, "600 K": 20, "900 K": 38}, "doping_at_that_power_factor_per_cm3": {"300 K": 3e+20, "600 K": 3e+20, "900 K": 4e+20}, "seebeck_coefficient_at_that_power_factor_microvolt_per_K": {"300 K": -50, "600 K": -93, "900 K": -110}, "with_a_coefficient_of_at_least_100_microvolt_per_K": {"highest_power_factor_over_relaxation_time_1e10_W_per_m_K2_s": {"300 K": 5.2, "600 K": 20}, "doping_at_that_power_factor_per_cm3": {"300 K": 2e+19, "600 K": 2e+20}, "seebeck_coefficient_at_that_power_factor_microvolt_per_K": {"300 K": -134, "600 K": -101}}, "gap_of_these_bands_eV": 0.29}, "ground_state": {"method": "r²SCAN+rVV10", "program": "dft", "energy_above_hull_meV_per_atom": 0, "magnetic_order": "none"}, "notes_on_the_results": {"notes": ["The bands are r²SCAN's, corrected by a fit to HSE06's own levels at 51 k-points. Near the edges the fit misses a point that is left out of it by about 7 meV, on average.", "The bands have a gap of 0.29 eV, against a gap of 0.12 eV in r²SCAN with spin–orbit coupling.", "Within 0.3 eV of their bottom, the conduction bands have minima at the zone-boundary point k = (1, 0, −0.5) (one valley) and at a point near k = (1, 0.27, 0) (2 valleys, 0.24 eV higher). Here k is in the reciprocal axes of the conventional cell. Valleys with a barrier of under 15 meV between them count as one. Where two bands cross, the interpolation can make the crossing look like a valley.", "The sums count the calculated bands' states within 1.2 eV of the band edges, with BoltzTraP2's limit on the Fermi function's argument (fd._FD_XMAX) set to 60. For the second set, our script finds the mean squared velocity at each energy in bins of 0.005 meV, on up to eight randomly shifted k-meshes.", "BoltzTraP2 interpolated the bands from 1,179 k-points that symmetry leaves distinct, and misses further points near the edges by about 1 meV. The crystal's lattice planes lie up to 11.8 Å apart, so each k-point near a band edge was put on a line of 12 across the zone, at right angles to those planes. As a check, the sums were repeated with lines of half as many, and with a Fourier series that is smoother from one line to the next, and on a coarser mesh of the interpolated bands, each time with other random shifts. That changes the given tables of Seebeck coefficients and conductivities by 2% or less, with a coefficient's size taken as at least 86 μV/K and at most 500.", "The undoped crystal's own electrons and holes change the coefficient by 10 μV/K or more up to 10¹⁸ per cm³ at 600 K and up to 10¹⁹ at 900 K, and the second set's often at heavier doping and lower temperature too. Those values hang on the gap, and on giving electrons and holes the same relaxation time.", "A null Seebeck coefficient at one doping is where the Fermi level would lie over 0.5 eV beyond the gap, which wasn't calculated.", "The highest power factor is sought among the dopings of 10¹⁷ to 10²¹ per cm³ that give the coefficient the carriers' own sign, and leave the Fermi level within 0.5 eV of the gap. At 300 and 600 K its coefficient is under 100 μV/K in size, so the carriers' own conduction of heat would leave a poor thermoelectric.", "The remaining notes are on the crystal's structure and ground state.", "In r²SCAN+rVV10, a gap as narrow as this crystal's is often half the real one, or less."]}, "run_times": {"this_property": ["r²SCAN single point, 2 runs (10 atoms): 8 s (36 k-points) and 34 s (180 k-points) on 4 vCPUs (Intel Xeon).", "r²SCAN single point with band energies, 4 runs (10 atoms, 108 k-points): from 13 s (bands at 29 k-points) to 46 s (bands at 10 k-points) on 4 vCPUs, summing to 1.8 min.", "r²SCAN+SOC single point with band energies, 18 runs (10 atoms, 100 k-points): from 16 s (bands at 10 k-points) to 3.5 min (bands at 88 k-points) on 16 vCPUs, summing to 21 min.", "Gaussian-process model of a hybrid's correction to the bands, 4 runs: 1 to 2 s each on 4 vCPUs (Intel Xeon), summing to 6 s.", "HSE06+SOC single point with band energies, 6 runs (10 atoms, 25 k-points, light settings): from 82 s (bands at 6 k-points) to 1.7 min (bands at 9 k-points) on 32 vCPUs (AMD EPYC), summing to 9.1 min.", "BoltzTraP2, band interpolation and Boltzmann transport, 4 runs (10 atoms, 8 bands): from 38 s to 75 s (both of those: 1,179 irreducible k-points) on 4 vCPUs (AMD EPYC), summing to 3.9 min.", "BoltzTraP2, band interpolation and search for valleys (10 atoms, 8 bands, 564 irreducible k-points): 24 s on 4 vCPUs (AMD EPYC).", "Together these used 11 vCPU-hours."]}}